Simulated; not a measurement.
{"formula": "Na15Sn4", "space_group": "I-43d", "property": "band gap", "method": {"name": "HSE06, without phonons or spin–orbit coupling", "program": "dft", "known_error": "In our tests HSE06 closed several narrow gaps, of up to 0.3 eV, and an optical one of 0.75 eV. A zero can also be false where the real crystal has a lower symmetry."}, "structure": {"cell": {"a": 13.066}, "sites": [["Na", "12a", 0.375, 0, 0.25], ["Na", "48e", 0.039, 0.3755, 0.151], ["Sn", "16c", 0.2078, 0.2078, 0.2078]], "relaxed_in": "r²SCAN", "starting_structure": "a measured one from the Crystallography Open Database"}, "values": {"band_gap_eV": 0.0, "band_gap_with_spin_orbit_eV": null}, "ground_state": {"method": "r²SCAN", "program": "dft", "energy_above_hull_meV_per_atom": 0, "band_gap_eV": 0.0, "band_gap_with_spin_orbit_eV": 0.0, "magnetic_order": "none"}, "notes_on_the_results": {"notes": ["HSE06 with spin–orbit coupling wasn't run, since so plain a metal would have no gap with it either."]}, "run_times": {"this_property": ["HSE06 single point with band energies (38 atoms, 2×2×2 k-mesh, bands at 3 k-points): 71 s on 32 vCPUs (AMD EPYC)."]}}